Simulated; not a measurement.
{"formula": "SrNi2In3", "space_group": "Cmcm", "property": "Bader charges", "method": {"name": "r²SCAN, with Bader's analysis of the density", "program": "our DFT code", "known_error": "In our tests on over 100 crystals, our DFT code's and VASP's mean charges of an element differed by 0.01 e in the median, and by about 0.3 e at most, in perchlorates, where our DFT code's match a calculation with all the electrons."}, "notes": ["Sites are numbered by element in the order of the structure's list, and are given only where an element's atoms differ by 0.05 e or more.", "A Bader charge is not an oxidation state: in a salt it's usually smaller, and in an alloy it also counts how the atoms share the space.", "Our own script averages the atoms' charges, and gives any maximum of the density on a bond between two like atoms of a non-metal or metalloid to those atoms.", "Electrons between the atoms, as in an electride, count as an atom's unless the density has a maximum there."], "structure": {"cell": {"a": 10.83, "b": 8.453, "c": 5.551}, "sites": [["Sr", "4c", 0, 0.1527, 0.25], ["Ni", "8e", 0.2964, 0, 0], ["In", "4c", 0, 0.5506, 0.25], ["In", "8g", 0.1939, 0.7829, 0.25]], "relaxed_in": "r²SCAN", "starting_structure": "a calculated one from the Alexandria database"}, "values": {"mean_charges_e": {"Sr": 1.33, "Ni": -0.47, "In": -0.13}, "charges_of_unlike_sites_e": {"In1": -0.01, "In2": -0.19}, "mean_basin_volumes_Å3": {"Sr": 21.0, "Ni": 16.8, "In": 24.1}}, "ground_state": {"method": "r²SCAN", "program": "our DFT code", "energy_above_hull_meV_per_atom": 77, "magnetic_order": "none"}, "run_times": {"this_property": ["Our DFT code, r²SCAN single point with Bader charges (12 atoms, 360 k-points): 28 s on 16 vCPUs (Intel Xeon)."]}}